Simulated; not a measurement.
{"formula": "Ni3InGe2", "space_group": "P6/mmm", "property": "Bader charges", "method": {"name": "r²SCAN, with Bader's analysis of the density", "program": "our DFT code", "known_error": "In our tests on over 100 crystals, our DFT code's and VASP's mean charges of an element differed by 0.01 e in the median, and by about 0.3 e at most, in perchlorates, where our DFT code's match a calculation with all the electrons."}, "notes": ["A Bader charge is not an oxidation state: in a salt it's usually smaller, and in an alloy it also counts how the atoms share the space.", "Our own script averages the atoms' charges, and gives any maximum of the density on a bond between two like atoms of a non-metal or metalloid to those atoms.", "Electrons between the atoms, as in an electride, count as an atom's unless the density has a maximum there."], "values": {"mean_charges_e": {"Ni": -0.24, "In": 0.56, "Ge": 0.08}, "mean_basin_volumes_Å3": {"Ni": 12.2, "In": 19.4, "Ge": 16.2}}, "structure": {"cell": {"a": 5.17, "c": 3.814}, "sites": [["Ni", "3f", 0.5, 0, 0], ["In", "1a", 0, 0, 0], ["Ge", "2d", "1/3", "2/3", 0.5]], "relaxed_in": "r²SCAN", "starting_structure": "a calculated one, made by putting other elements into a structure from the Materials Project or the Crystallography Open Database and relaxing it with the learned potential PET-OMat"}, "ground_state": {"method": "r²SCAN", "program": "our DFT code", "energy_above_hull_meV_per_atom": 0, "magnetic_order": "none"}, "run_times": {"this_property": ["Our DFT code, r²SCAN single point with Bader charges (6 atoms, 1,300 k-points): 20 s on 4 vCPUs (AMD EPYC)."]}}